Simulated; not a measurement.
{"formula": "KClO4", "space_group": "Pnma", "property": "the electronic and static permittivities, Born charges and optical vibrations at Γ", "method": {"name": "the dielectric response, starting from the crystal as relaxed in r²SCANh", "program": "our DFT code", "run_in": "r²SCANh", "as_run": ["Our DFT code calculated the response to a field and the vibrations at Γ by perturbation theory in r²SCANh, for the relaxed crystal. The force constants come from a coarser k-mesh than usual, and are corrected by the change that r²SCAN shows between the two."], "by_quantity": ["birefringence: r²SCANh, of the electrons alone, at long wavelengths; in size", "refractive index: r²SCANh, of the electrons alone, at long wavelengths"], "in_general": "Perturbation theory gives the electronic permittivity and, except in most magnets, the Born charges. Where it can't take the ground state's functional, another stands in. Harmonic vibrations give the ions' part. Against measurements, r²SCAN's electronic permittivity was typically 5% off (HSE06's 2%), at worst 31% high or 66% low, and the top frequency 3%. Across 120 crystals, r²SCAN's static permittivity was typically 4% off below 20, and 21% above. Our DFT code gives the electrons' response and force constants. A repeat uses VASP. Our own scripts take slopes where runs give only forces or Berry phases, impose symmetry and sum rules, find the modes, and apply Gonze and Lee's formulas."}, "notes": ["Our DFT code calculated the response to a field and the vibrations at Γ by perturbation theory in r²SCANh, for the relaxed crystal. The force constants come from a coarser k-mesh than usual, and are corrected by the change that r²SCAN shows between the two."], "structure": {"cell": {"a": 8.761, "b": 5.638, "c": 7.227}, "sites": [["K", "4c", 0.1807, 0.25, 0.1593], ["Cl", "4c", 0.07, 0.25, 0.6871], ["O", "4c", 0.1946, 0.25, 0.5573], ["O", "4c", 0.4266, 0.25, 0.9083], ["O", "8d", 0.0807, 0.0418, 0.8033]], "relaxed_in": "r²SCANh", "starting_structure": "a measured one from the Crystallography Open Database"}, "values": {"electronic_permittivity": 2.16, "static_permittivity": 5.7, "refractive_index": 1.469, "birefringence": 0.003, "lowest_optical_vibration_at_Γ_in_cm⁻¹": 51, "highest_vibration_at_Γ_without_the_longitudinal_shift_in_cm⁻¹": 1222, "highest_vibration_at_Γ_with_the_longitudinal_shift_in_cm⁻¹": 1233}, "notes_on_the_results": {"notes": ["Electronic permittivity ε∞, with the ions held: 2.16 along a, 2.16 along b and 2.15 along c, with a mean of 2.16. Well below the gap and above the vibrations, the mean gives a refractive index of 1.469, and the birefringence is 0.003.", "Born charges in e, as means over directions: K +1.24, Cl +3.29, O1 −1.11 (principal values −1.80, −0.78 and −0.76), O2 −1.10 (principal values −1.89, −0.73 and −0.69), O3 −1.16 (principal values −1.90, −0.80 and −0.77).", "Static permittivity, with the ions free and the cell held: 5.06 along a, 6.95 along b and 5.23 along c, with a mean of 5.74. Of the 3.59 that the ions add to the mean, 1.07 comes from the vibration at 63 cm⁻¹ (kinetic energy 68% O and 28% K), 0.41 from that at 148 cm⁻¹ (59% K and 33% O) and 0.37 from that at 62 cm⁻¹ (83% O and 12% K). The polar vibrations' mean frequency, weighted by what each adds and taken over inverse squares, is 84 cm⁻¹.", "Optical vibrations at Γ, without the longitudinal shift, run from 51 to 1222 cm⁻¹, and number 69. The lowest one's kinetic energy is 68% O, 20% Cl and 11% K, and the highest one's 56% O and 44% Cl. With the field that a long polar wave brings, the highest frequency in any direction is 1233 cm⁻¹."]}, "run_times": {"this_calculation": ["Our DFT code, r²SCANh DFPT Γ-point phonons with their ground state (24 atoms, 12 k-points): 17 min on 16 vCPUs (AMD EPYC).", "Our DFT code, r²SCAN DFPT Γ-point phonons with their ground state, 2 runs (24 atoms): 21 s (12 k-points) and 25 s (24 k-points) on 16 vCPUs (AMD EPYC).", "Our DFT code, r²SCANh single point (24 atoms, 8 k-points): 11 s on 16 vCPUs (AMD EPYC).", "Our DFT code, r²SCANh DFPT permittivity and Born charges with their ground state (24 atoms, 8 k-points): 4.7 min on 16 vCPUs (Intel Xeon).", "Together these used 6.0 vCPU-hours."]}}